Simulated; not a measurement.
{"formula": "CsRbPuBr6", "space_group": "P-31c", "property": "relaxed structure and formation energy", "method": {"name": "r²SCAN+rVV10", "program": "dft", "known_error": "On compounds of Pa to Cm in our tests, with or without rVV10, it missed over 50 measured formation enthalpies by 0.07 to 0.08 eV per atom and 147 volumes by 2.2% on average."}, "notes": ["A learned potential took the relaxation's first steps, and DFT finished it. No distortion of lower symmetry was looked for, except any that an order of spins or orbitals brings, so the crystal may be unstable against one.", "The values with spin–orbit coupling rest on a further run, with no atom moved and the spins started along c. All the others leave it out. With Pa to Cm we haven't tested the coupling's effect on the formation energy against measurement, and it can differ much between functionals and between programs.", "The hull is built from a list of measured and predicted phases of these elements, in the same method. Most of those were relaxed by a learned potential and then loosely by DFT, which in a few left the potential's cell as it was.", "In our tests the cohesive energies of Th to Cm missed by up to 1 eV per atom.", "The density takes Pu's mass number as 244.", "The formation energy is relative to bcc Cs, bcc Rb, distorted δ-Pu (not its usual form, antiferromagnetic in r²SCAN+rVV10, unlike the real metal) and solid Br₂.", "Our list of phases has no other structure of this formula, so none was compared.", "A partly filled 5f shell has several states in r²SCAN, and a calculation can end in one that is up to 0.1 eV per atom above the lowest, with another gap and another ranking of the magnetic orders.", "The moments on plutonium are the spins alone, without the orbital moment, which opposes the spin and is usually as large or larger. The real moments on plutonium, and their order, may be quite different, or they may vanish.", "Plutonium has no stable isotope, so this crystal is radioactive.", "r²SCAN+rVV10 can choose the wrong magnetic order, or give one to a crystal that really has none."], "caution": "Some of these results are doubtful; see the notes after them.", "structure": {"cell": {"a": 8.447, "c": 12.544}, "sites": [["Cs", "2b", 0, 0, 0], ["Rb", "2c", "1/3", "2/3", 0.25], ["Pu", "2d", "2/3", "1/3", 0.25], ["Br", "12i", 0.0595, 0.4027, 0.6252]], "relaxed_in": "r²SCAN+rVV10", "before_relaxation": {"source": "a calculated one from the Alexandria database", "space_group": "P-31c", "cell": {"a": 8.459, "c": 13.97}, "sites": [["Cs", "2b", 0, 0, 0], ["Rb", "2c", "1/3", "2/3", 0.25], ["Pu", "2d", "2/3", "1/3", 0.25], ["Br", "12i", 0.063, 0.4022, 0.6351]]}}, "values": {"formation_energy_eV_per_atom": -1.791, "energy_above_hull_meV_per_atom": 77, "cohesive_energy_eV_per_atom": 3.37, "band_gap_eV": 1.03, "gap_is_direct": true, "least_direct_gap_eV": 1.03, "density_g_per_cm3": 4.04, "volume_Å3_per_atom": 43.06, "magnetic_order": "ferromagnetic", "kind_of_order_is_decided_in_this_method": false, "net_moment_μB_per_formula_unit": 4.0, "formation_energy_with_spin_orbit_eV_per_atom": -1.8, "band_gap_with_spin_orbit_eV": 0.95, "dimensions_of_bonding": 3, "is_polar": false, "nearest_neighbours_Å": {"Pu–Br": 2.76, "Rb–Br": 3.44, "Cs–Br": 3.55}, "neighbours": {"Cs": "6 Br at 3.55 Å [CsBr₆ octahedron, angles 78 to 102°]", "Rb": "6 Br at 3.44 Å", "Pu": "6 Br at 2.76 Å [PuBr₆ octahedron]", "Br": "1 Pu at 2.76 Å, 1 Rb at 3.44 Å and 1 Cs at 3.55 Å"}, "lowest_mixture_of_other_formulas": [{"formula": "Rb2PuBr6", "space_group": "P6_3mc", "share_of_atoms": 0.5, "formation_energy_eV_per_atom": -1.833, "structure_is_by_analogy": true}, {"formula": "Cs2PuBr6", "space_group": "Fm-3m", "share_of_atoms": 0.5, "formation_energy_eV_per_atom": -1.905, "structure_is_by_analogy": true}], "energy_above_that_mixture_meV_per_atom": 77}, "notes_on_the_results": {"notes": ["A run with spin–orbit coupling can settle in several states, so it was started both afresh and from the saved density of a run without the coupling. The start from the density gives the values with the coupling, since it ended 8 meV per Pu atom below the fresh start, which had a gap of 1.07 eV. These starts can't rule out a still lower state. Each run that read the density was on the DFT code, and its time includes a repeat of the run that saved it.", "The magnetic order is undecided, since the lowest states are too close to rank with confidence.", "A distortion to a lower symmetry strains the crystal by up to 1.1% and shifts atoms by up to 0.04 Å, which is averaged out in the structure that is given.", "The band gap is direct, at Γ. Both edges of the gap belong to the majority spin. The conduction bands are as low at a point near k = (0.42, −0.21, 0.41), to within 0.01 eV. r²SCAN puts the filled 5f levels of plutonium too high and the empty ones too low, so the real gap may be much wider than r²SCAN's, as it was by 1.5 to 2 eV in our tests of three dioxides. Here k is in the reciprocal axes of the conventional cell."]}, "run_times": {"relaxation_and_ground_state": ["The learned potential PET-OMat, first guess at the structure, which DFT may not use (18 atoms): 9 s on 4 vCPUs (AMD EPYC).", "r²SCAN+rVV10 single point, 3 runs (18 atoms, spin-polarised): from 2.0 min (18 k-points) to 2.7 min (12 k-points, light settings) on 4 vCPUs (Intel Xeon), summing to 6.9 min.", "r²SCAN+rVV10 single point, 16 runs (spin-polarised): from 31 s (18 atoms, 24 k-points, light settings) to 5.8 min (36 atoms, 12 k-points, light settings) on 16 vCPUs (Intel Xeon), summing to 32 min.", "r²SCAN+rVV10 relaxation, 9 runs (spin-polarised): from 91 s (18 atoms, 24 k-points, 2 steps) to 23 min (36 atoms, 36 k-points, 2 steps) on 16 vCPUs, summing to 74 min.", "r²SCAN+rVV10 single point with band energies, 4 runs (18 atoms, spin-polarised): from 89 s (8 k-points, bands at 16 k-points) to 2.3 min (63 k-points, bands at 63 k-points) on 16 vCPUs (Intel Xeon), summing to 7.7 min.", "r²SCAN+rVV10+SOC single point with band energies (18 atoms, 8 k-points, bands at 16 k-points): 6.5 min on 16 vCPUs (Intel Xeon).", "r²SCAN+rVV10+SOC single point with band energies (18 atoms, 8 k-points, bands at 16 k-points): 22 min on 4 vCPUs (Intel Xeon).", "Together these used 34 vCPU-hours."]}}